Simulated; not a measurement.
{"formula": "Ti2O3", "space_group": "R-3c", "property": "relaxed structure and ground state", "method": {"name": "PBE", "program": "VASP 6.6.1", "in_general": "The crystal is relaxed with density functional theory in VASP, a plane-wave PAW code, using PBE, a GGA functional, with spin. DFT starts from a learned potential's guess (PET-MAD or PET-OMat) where that lies near the starting structure, and from the starting structure too where the guess goes far. A few collinear magnetic orders are tried wherever a moment survives, and the relaxation keeps the starting symmetry unless such an order lowers it. All this is at 0 K, for perfectly ordered crystals, without zero-point energy, spin–orbit coupling, a Hubbard U or long-range dispersion forces. VASP gives the energies, forces and stresses, and our own optimiser moves the atoms and the cell, with the stress corrected for the finite cutoff."}, "values": {"volume_Å3_per_atom": 10.52, "density_g_per_cm3": 4.54, "formation_energy_eV_per_atom": -2.891, "band_gap_eV": 0.0, "magnetic_order": "none"}, "structure": {"cell": {"a": 5.101, "c": 13.999}, "sites": [["Ti", "12c", 0, 0, 0.1548], ["O", "18e", 0.3124, 0, 0.25]], "relaxed_in": "PBE", "starting_structure": "a measured one from the Crystallography Open Database", "before_relaxation": {"space_group": "R-3c", "cell": {"a": 5.149, "c": 13.642}, "sites": [["Ti", "12c", 0, 0, 0.155], ["O", "18e", 0.317, 0, 0.25]]}}, "measured": ["Measured at an unlisted temperature: a = 5.149 Å and c = 13.642 Å (Zeitschrift für Kristallographie 117, 235, 1962; COD 9008082). The relaxed volume is 0.7% larger. In the measured cell, the relaxed fractional coordinates put every atom within 0.03 Å of its measured place."], "notes_on_the_results": {"notes": ["Relaxed Ti₂O₃: space group R-3c, 10 atoms in the primitive cell, 10.52 Å³ per atom, 4.54 g/cm³", "Neighbours: Ti has 6 O (3 at 2.02 and 3 at 2.08 Å) [TiO₆ octahedron, angles 83 to 98°]. O has 4 Ti (2 at 2.02 and 2 at 2.08 Å). The shortest Ti–Ti distance is 2.67 Å.", "Formation energy: −2.891 eV per atom, from hcp Ti (space group P6_3/mmc) and O₂ molecules.", "Magnetism: no moments. No lower state came from starting with parallel or opposed spins.", "Band gap (PBE): none, so it is a metal. The density of states at the Fermi level, averaged over about 0.1 eV, is 0.41 per eV per atom."]}, "run_times": {"this_calculation": ["VASP, PBE single point, 8 runs (10 atoms): from 20 s (5×5×5 k-mesh, light settings) to 57 s (448 k-points) on 16 vCPUs, summing to 5.0 min.", "VASP, PBE single point, 2 runs (20 atoms, 64 k-points, spin-polarised, light settings): 1.8 to 2.5 min each on 32 vCPUs.", "The learned potential PET-OMat, finite-difference Hessian to precondition DFT's relaxation (10 atoms): 13 s on 4 vCPUs (AMD EPYC).", "VASP, PBE relaxation (10 atoms, 6×6×6 k-mesh, 4 steps): 92 s on 16 vCPUs (AMD EPYC).", "VASP, PBE single point with band energies (10 atoms, 432 k-points, bands at 162 k-points): 2.1 min on 16 vCPUs (Intel Xeon).", "Together these used 4.7 vCPU-hours."]}}